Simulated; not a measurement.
{"formula": "Zn3BeTe4", "space_group": "P-43m", "property": "point defect", "of": {"defect": "Be vacancy"}, "method": {"name": "HSE06 supercell at one k-point, with the atoms held where r²SCAN+rVV10 left them after a search in PBEsol, and corrected for its size", "program": "VASP 6.6.1, with our DFT code for the band gap and the permittivities, and pydefect 0.10.1 for the correction", "known_error": "This sort of defect wasn't checked systematically, but donors' levels deeper than 0.1 eV were 0.3 eV from measured ones on average, and anion vacancies' 0.5 eV; it binds localised holes less deeply than our study in r²SCAN, by up to 2 eV in the widest gaps."}, "notes": ["Charges from +4 to −2 were calculated, in a supercell of 48 atoms whose images lie 10.3 Å apart. There, at one mean-value k-point, away from Γ, VASP relaxed 37 defect structures with PBEsol, and then, with r²SCAN+rVV10, the best at each charge that the defect held. A relaxation stops, often at its first step in the second functional, once it is predicted to gain under 4 meV more in the first or 8 meV in the second, and that gain is counted. One that runs out of steps may have up to 50 meV left. The size correction (after Kumagai and Oba) uses a static permittivity of 9.8.", "At a charge of 0 or above, the vacancy's holes can bond the anions around it in many ways. So further starting structures brought those anions together, or moved one towards the empty site. The most promising new structures, if any, were also relaxed in r²SCAN+rVV10, and count where it finds them clearly lower. A still lower one isn't ruled out.", "Each charge's spin was chosen at a k-point that splits degenerate levels, and in PBEsol unless another came close there, so a higher one may be the true one.", "The remaining notes are on the crystal's structure and ground state.", "The gap in r²SCAN+rVV10 is typically 20 to 30% too narrow, by our tests.", "With spin–orbit coupling a gap in r²SCAN+rVV10 is usually too narrow, so it needn't be nearer the real one than the gap without."], "caution": "Some of these results are doubtful; see the notes after them.", "structure": {"cell": {"a": 5.972}, "sites": [["Zn", "3c", 0, 0.5, 0.5], ["Be", "1a", 0, 0, 0], ["Te", "4e", 0.2393, 0.2393, 0.2393]], "relaxed_in": "r²SCAN+rVV10", "starting_structure": "a calculated one, made by putting other elements into a structure from the Materials Project or the Crystallography Open Database and relaxing it with the learned potential PET-OMat"}, "values": {"host_band_gap_eV": 2.78, "stable_charges": [0, -1, -2], "transition_levels": [{"charges": "0/-1", "above_valence_band_eV": null, "below_conduction_band_eV": null}, {"charges": "-1/-2", "above_valence_band_eV": 0.43, "below_conduction_band_eV": 2.35}]}, "ground_state": {"method": "r²SCAN+rVV10", "program": "our DFT code", "energy_above_hull_meV_per_atom": 12, "magnetic_order": "none"}, "notes_on_the_results": {"notes": ["VASP then ran HSE06 on five of the defect's structures and on the perfect cell, with the atoms held. Those are the states that were stable in r²SCAN or might become so, and the hybrid hasn't tested any other charge. The valence-band top is the perfect cell's highest level, moved by r²SCAN's step from its k-point to the true top, and the gap of 2.8 eV is HSE06's by our DFT code. These values leave out spin–orbit coupling, which narrows the ground state's gap by 0.28 eV.", "A carrier is widely spread in the hybrid. In so small a cell its exchange with itself and the size correction then make its level too deep, so that isn't settled. In our tests such acceptors came out 0.15 to 0.35 eV deeper than measured.", "As the Fermi level rises through the gap, the defect's charge goes from 0 to −1, then −2. (0/−1) isn't settled, and came out 0.12 eV above the valence-band top and 2.66 eV below the conduction-band bottom. (−1/−2) lies 0.43 eV above the valence-band top and 2.35 eV below the conduction-band bottom. No positive state was found to be stable in the gap (though the crossing (+1/0) lies only 0.15 eV inside the valence band).", "Counting from the valence-band top, the study from r²SCAN+rVV10's energies, in the same gap, has (0/−1) not settled; (−1/−2) at 0.58 eV. That study's energy at a charge of −1 isn't plain r²SCAN's, whose self-interaction tends to spread a carrier. The trapped hole's energy is taken from its orbital, as calculated in the same structure without that carrier.", "At a charge of −2, its 4 nearest Te (at first 2.48 Å away) move about 0.05 Å inwards. At a charge of −1, with one unpaired electron and 60% of the atoms' spin on four Te, its 4 nearest Te (at first 2.48 Å away) move about 0.05 Å inwards. At a charge of 0, with two unpaired electrons and 54% of the atoms' spin on three Te, its 4 nearest Te (at first 2.48 Å away) move by under 0.05 Å on average.", "At a charge of 0 a carrier has a wide orbital, which in so small a cell gains up to 0.10 eV too much by exchange with itself, so it may be bound that much less. With self-interaction taken out, the study in r²SCAN traps a hole 0.58 eV from the valence-band top, at a charge of −1. Methods can differ by half an eV or more on such a carrier, even on one structure.", "HSE06 often makes so wide a gap too narrow, by a few tenths of an eV or, in the widest, by over 2 eV, so levels may lie further from one edge or both than is given, and one just inside the true gap may be missed."]}, "run_times": {"this_property": ["Our DFT code, r²SCAN single point, 2 runs (8 atoms): 6 s (54 k-points) and 8 s (256 k-points) on 4 vCPUs (AMD EPYC).", "Our DFT code, r²SCAN single point with band energies, 2 runs (8 atoms, 54 k-points): 5 s (bands at 4 k-points) and 8 s (bands at 19 k-points) on 4 vCPUs (AMD EPYC).", "Our DFT code, HSE06 single point (8 atoms, 54 k-points): 18 s on 16 vCPUs (AMD EPYC).", "Our DFT code, r²SCAN single point with band energies (8 atoms, 5×5×5 k-mesh, bands at 4 k-points): 9 s on 4 vCPUs (AMD EPYC).", "Our DFT code, r²SCAN DFPT Γ-point phonons, permittivity and Born charges with their ground state (8 atoms, 5×5×5 k-mesh, further k-points of its own for the field's response): 93 s on 4 vCPUs (Intel Xeon Platinum 8124M).", "pydefect, finite-size charge corrections, 47 runs: 2 to 3 s each on 4 vCPUs, summing to 1.7 min.", "Its runs, timed or not, include those on the perfect crystal, and the semilocal search for the defect's structures."]}}